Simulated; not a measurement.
{"formula": "CaF2", "space_group": "P6_3/mmc", "property": "band gap under pressure", "method": {"name": "r²SCAN, from cells of slightly less and more volume with the shape and atoms relaxed, at 0 K", "program": "dft", "known_error": "In our tests of r²SCAN on nine mostly stiff crystals without moments, the gap's dE/d ln V was on average 1.0 eV from the measured one and its dE/dP 7 meV per GPa, though a soft crystal's error per GPa can be many times that."}, "notes": ["The remaining notes are on the crystal's structure and ground state.", "The gap of a halide in r²SCAN is typically 25 to 35% too narrow, by our tests."], "caution": "Some of these results are doubtful; see the notes after them.", "values": {"gap_slope_with_pressure_meV_per_GPa": 58.1, "gap_slope_with_log_volume_eV": -3.84, "least_direct_gap_slope_with_log_volume_eV": -3.84, "hydrostatic_bulk_modulus_GPa": 66.1}, "measured": ["Measured: bulk modulus 118 GPa (Ni2In type)."], "structure": {"cell": {"a": 3.861, "c": 5.579}, "sites": [["Ca", "2c", "1/3", "2/3", 0.25], ["F", "2a", 0, 0, 0], ["F", "2d", "1/3", "2/3", 0.75]], "relaxed_in": "r²SCAN", "starting_structure": "a calculated one from the Materials Cloud three-dimensional crystals database, as copied in the data set Massive Atomic Diversity"}, "ground_state": {"method": "r²SCAN", "program": "dft", "energy_above_hull_meV_per_atom": 191, "band_gap_eV": 6.94, "magnetic_order": "none"}, "notes_on_the_results": {"notes": ["With 2% less and more volume (steps of 0.02 in ln V), and the shape and atoms relaxed, the pressure changes by +1.42 and −1.23 GPa, which is a bulk modulus of 66.1 GPa. Each 1% of volume changes a by 0.06% and c by 0.88%.", "The r²SCAN gap changes by +78 meV when squeezed and by −76 meV when stretched, so dE/d ln V is −3.84 eV and dE/dP is 58.1 meV per GPa.", "The gap stays direct, so the least direct gap has nearly the same slope.", "In this method a strain lowers the structure's energy, so it is mechanically unstable, and these results are for it with its symmetry kept.", "The remaining notes are on the crystal's structure and ground state.", "The crystal lies 191 meV per atom above another structure of this formula, a measured one (COD 2300449) in space group Fm-3m."]}, "run_times": {"this_property": ["r²SCAN relaxation in a fixed cell, 5 runs (6 atoms, 700 k-points, 1 step): 4 to 5 s each on 4 vCPUs (AMD EPYC), summing to 24 s.", "r²SCAN single point with band energies, 3 runs (6 atoms, bands at 48 k-points): from 4 s (180 k-points) to 4 s (144 k-points) on 4 vCPUs (AMD EPYC), summing to 12 s.", "Together these used 2.4 vCPU-minutes."]}}